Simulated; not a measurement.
{"formula": "K2HgPt(CN)6·2H2O", "space_group": "P2_1/c", "property": "spin–orbit splittings at the band edges", "method": {"name": "r²SCAN with spin–orbit coupling", "program": "dft", "known_error": "In our tests on 11 semiconductors with no atom heavier than tellurium, r²SCAN's split-off energies were typically 5% under the measured ones (in Carrier and Wei, arXiv:cond-mat/0403409), while its gaps are usually too narrow, and its spin splittings have had only one test against measurement (Sakano et al., arXiv:1205.3005)."}, "notes": ["The bands, and so the gap, were made self-consistent with spin–orbit coupling, with no atom moved.", "The crystal has an inversion, which with time reversal keeps every level twofold, so no band's spins are split.", "Coordinates of k are in the reciprocal axes of the conventional cell.", "The remaining notes are on the crystal's structure and ground state.", "In our tests on compounds of Rh, Ir, Pd, Pt or Au with oxygen or a halogen, the gap in r²SCAN+rVV10 was typically 30 to 50% narrower than HSE06's, which may itself be too wide.", "With spin–orbit coupling a gap in r²SCAN+rVV10 is usually too narrow, so it needn't be nearer the real one than the gap without."], "structure": {"cell": {"a": 9.928, "b": 6.704, "c": 11.064, "beta": 112.95}, "sites": [["K", "4e", 0.4387, 0.2373, 0.3645], ["Hg", "2a", 0, 0, 0], ["Pt", "2c", 0, 0, 0.5], ["C", "4e", 0.0608, 0.0487, 0.3521], ["C", "4e", 0.2076, 0.5321, 0.118], ["C", "4e", 0.213, 0.029, 0.0252], ["O", "4e", 0.3809, 0.6522, 0.8858], ["N", "4e", 0.1025, 0.0788, 0.269], ["N", "4e", 0.3296, 0.5543, 0.1869], ["N", "4e", 0.3349, 0.0508, 0.0434], ["H", "4e", 0.2776, 0.6218, 0.8553], ["H", "4e", 0.3843, 0.7614, 0.8292]], "relaxed_in": "r²SCAN+rVV10", "starting_structure": "a measured one from the Crystallography Open Database"}, "values": {"r²SCAN_gap_without_the_coupling_eV": 2.98, "r²SCAN_gap_with_the_coupling_eV": 2.7, "valence_top_at": "Γ", "conduction_bottom_at": "zone-boundary point k = (0.5, 0, 0)", "valence_spin_splitting_meV": 0, "valence_spin_splitting_coefficient_α_eV_Å": 0, "conduction_spin_splitting_meV": 0, "conduction_spin_splitting_coefficient_α_eV_Å": 0}, "ground_state": {"method": "r²SCAN+rVV10", "program": "dft", "energy_above_hull_meV_per_atom": 251, "magnetic_order": "none"}, "notes_on_the_results": {"notes": ["Without the coupling, neither edge is a threefold level that lies clear of the other bands, so no split-off energy is given."]}, "run_times": {"this_property": ["r²SCAN single point, 2 runs (44 atoms): 9 s (18 k-points) and 18 s (60 k-points) on 16 vCPUs (AMD EPYC).", "r²SCAN single point with band energies, 3 runs (44 atoms, 18 k-points): from 9 s (bands at 11 k-points) to 26 s (bands at 59 k-points) on 16 vCPUs (AMD EPYC), summing to 50 s.", "r²SCAN+SOC single point with band energies (44 atoms, 18 k-points, with a search for the band edges over many further k-points): 44 s on 16 vCPUs (AMD EPYC).", "Together these used 32 vCPU-minutes."]}}